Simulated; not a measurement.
{"formula": "PtRh2Te6", "space_group": "P-31m", "property": "plasma frequency and Fermi velocity", "method": {"name": "r²SCAN+rVV10", "program": "The DFT code and BoltzTraP2 26.3.1", "known_error": "In our tests on 28 metals, its plasma frequencies missed the measured ones by 13% in the median and were mostly too high, most of all in the magnets Fe and FeSn, at 1.7 and 2.6 times the measured."}, "notes": ["BoltzTraP2 interpolated the bands from 344 irreducible k-points. The sums over the Fermi surface are at 300 K, without spin–orbit coupling. The plasma frequency is Drude's, unscreened. All electrons are taken to have one mean free path λ, which isn't calculated. Correlations that make electrons heavier are left out."], "structure": {"cell": {"a": 6.893, "c": 5.322}, "sites": [["Pt", "1a", 0, 0, 0], ["Rh", "2c", "1/3", "2/3", 0], ["Te", "6k", 0.3383, 0, 0.2529]], "relaxed_in": "r²SCAN+rVV10", "starting_structure": "a calculated one from the Alexandria database"}, "values": {"plasma_frequency_eV": 4.68, "rms_fermi_velocity_1e5_m_per_s": 7.52, "resistivity_times_mean_free_path_1e-16_ohm_m2": 18.3, "lowest_plasma_frequency_eV": 3.87, "highest_plasma_frequency_eV": 5.04, "resistivity_times_mean_free_path_along_best_axis_1e-16_ohm_m2": 16.0, "resistivity_times_mean_free_path_along_worst_axis_1e-16_ohm_m2": 25.6}, "ground_state": {"method": "r²SCAN+rVV10", "program": "dft", "energy_above_hull_meV_per_atom": 12, "magnetic_order": "none"}, "notes_on_the_results": {"notes": ["The plasma frequency is 5.04 eV in the ab plane and 3.87 along c, with a root mean square of 4.68. On their own k-mesh, these sums have 0.36 states per eV and atom at the Fermi level.", "The resistivity times λ is 16.0 × 10⁻¹⁶ Ω m² in the ab plane and 25.6 along c, with a harmonic mean of 18.3."]}, "run_times": {"this_property": ["r²SCAN+rVV10 single point with band energies, 5 runs (9 atoms, 288 k-points): from 9 s (bands at 56 k-points) to 19 s (bands at 320 k-points) on 16 vCPUs (AMD EPYC), summing to 72 s.", "BoltzTraP2, band interpolation and Boltzmann transport, 3 runs (9 atoms): from 9 s (4 bands, 56 irreducible k-points) to 9 s (5 bands, 344 irreducible k-points) on 4 vCPUs (AMD EPYC), summing to 27 s.", "Together these used 21 vCPU-minutes."]}}